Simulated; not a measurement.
{"formula": "Y6AsSe5", "space_group": "C2/m", "property": "orbital make-up of the electronic states", "method": {"name": "r²SCAN, with Löwdin's projections of the states", "program": "our DFT code", "known_error": "In our tests on 61 crystals, our DFT code and VASP agreed within 0.05 eV on a centre and 1 point on a share nine times in ten, but another choice of orbitals often changes a share by 10 to 60% of itself, and typically moves a centre by 0.1 eV, or by 0.3 for an early metal's d and 0.7 for a metal's p."}, "notes": ["Our DFT code projects the states on free atoms' orbitals, made orthogonal by Löwdin's method, and our own script averages over energy, so counts and shares are approximate.", "A shell's centre is the mean energy of the middle 80% of its filled states, over all its element's atoms, and its marks are the means around their 10% and 90% points. Its count includes its share of the bonds, so a formally empty shell has one too.", "Energies are from the Fermi level, and states are counted down to −17 eV. A shell may have gaps between its marks, so its centre is a mean and needn't be a level. Weight in a distant band can pull a mark far out, and the centre too.", "Densities of states are of both spins, and are converged to about 5%, except beside narrow peaks and in dips. Those at the Fermi level are averaged over about 0.1 eV, so beside a steep edge they take in its tail.", "The rest of the states lies in shells that aren't named, such as most elements' outer s, or in no orbital, as between the atoms. Most metals' empty p shells aren't projected on, so their neighbours' counts and shares take in part of that weight.", "The d shell of Y is wide enough to take in part of the neighbours' states, so its weight in the filled states and at the Fermi level can be too high.", "These states are calculated without spin–orbit coupling, which would split Se 4p."], "structure": {"cell": {"a": 7.066, "b": 12.261, "c": 7.08, "beta": 109.43}, "sites": [["Y", "4i", 0.244, 0, 0.7583], ["Y", "8j", 0.2425, 0.1616, 0.241], ["As", "2a", 0, 0, 0], ["Se", "2d", 0, 0.5, 0.5], ["Se", "4g", 0, 0.3333, 0], ["Se", "4h", 0, 0.1693, 0.5]], "relaxed_in": "r²SCAN", "starting_structure": "a calculated one from the Alexandria database"}, "values": {"filled_shells": {"Y 4d": {"electrons_per_atom": 2.2, "centre_eV": null, "lower_mark_eV": null, "upper_mark_eV": -0.3}, "As 4s": {"electrons_per_atom": 1.4, "centre_eV": -11.84, "lower_mark_eV": -11.9, "upper_mark_eV": -11.5}, "As 4p": {"electrons_per_atom": 3.9, "centre_eV": -3.68, "lower_mark_eV": -5.1, "upper_mark_eV": -3.3}, "Se 4p": {"electrons_per_atom": 4.6, "centre_eV": -5.19, "lower_mark_eV": -6.3, "upper_mark_eV": -4.1}}, "states_at_the_fermi_level_per_eV_per_atom": 0.42, "mean_states_per_eV_per_atom_in_ranges_from_the_fermi_level": {"−1.5 to 0 eV": 0.26, "−0.3 to 0 eV": 0.39, "0 to 0.3 eV": 0.43, "0 to 1.5 eV": 0.65}, "shares_at_the_fermi_level_percent": {"Y 4d": 85, "Se 4p": 7, "As 4p": 1, "the rest": 7}, "states_at_the_fermi_level_per_eV_per_atom_of_its_element": {"Y 4d": 0.72, "As 4s": 0.005, "As 4p": 0.061, "Se 4p": 0.069}}, "ground_state": {"method": "r²SCAN", "program": "our DFT code", "energy_above_hull_meV_per_atom": 0, "magnetic_order": "none"}, "notes_on_the_results": {"notes": ["Part of Y 4d lies far down, among the s bands, which pull its lower mark down to −10.6 eV, and can pull its centre too, which comes out at −3.78 eV, so neither is given as a value.", "Within 1.5 eV of the Fermi level the density of states, per eV and atom and averaged over about 0.1 eV, is highest (0.95) at +1.45 eV. Within 1.5 eV of the Fermi level it is lowest (0.11) at the lower end of that range."]}, "run_times": {"this_property": ["Our DFT code, r²SCAN single point with density of states (12 atoms, 6×6×6 k-mesh, 1,210-point k-mesh for the density of states): 68 s on 16 vCPUs (AMD EPYC)."]}}